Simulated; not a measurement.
{"formula": "PbCO3", "space_group": "Pnma", "property": "point defect", "of": {"defect": "Sr on Pb's site"}, "method": {"name": "DD-RSH-CAM supercell at one k-point, with the atoms held where r²SCAN left them after a search in PBEsol, and corrected for its size", "program": "VASP 6.6.1, with our DFT code for the band gap and the permittivities, and pydefect 0.10.1 for the correction"}, "notes": ["Charges from +2 to −2 were calculated, in a supercell of 80 atoms whose images lie 10.5 Å apart. There, at one mean-value k-point, away from Γ, VASP relaxed 15 defect structures with PBEsol, and then, with r²SCAN, the best at each charge that the defect held. A relaxation stops, often at its first step in the second functional, once it is predicted to gain under 4 meV more in the first or 8 meV in the second, and that gain is counted. One that runs out of steps may have up to 50 meV left. The size correction (after Kumagai and Oba) uses a static permittivity of 20 to 34 by axis.", "An electron that might trap itself beside it wasn't sought. Only the nearest neighbours are listed, so longer bonds may be left out.", "In our tests on nine oxides of Zn, Cd or main-group metals, DD-RSH-CAM's gap was always wider than the measured one, by 0.7 eV on average. So this gap may be too wide, and levels may lie nearer one edge or both than is given.", "The remaining notes are on the crystal's structure and ground state.", "The gap in r²SCAN is typically 20 to 30% too narrow, by our tests.", "With spin–orbit coupling a gap in r²SCAN is usually too narrow, so it needn't be nearer the real one than the gap without."], "caution": "Some of these results are doubtful; see the notes after them.", "values": {"host_band_gap_eV": 5.91, "stable_charges": null, "transition_levels": [{"charges": "+1/0", "above_valence_band_eV": null, "below_conduction_band_eV": null}]}, "structure": {"cell": {"a": 6.094, "b": 5.189, "c": 8.529}, "sites": [["Pb", "4c", 0.2459, 0.25, 0.0831], ["C", "4c", 0.0886, 0.25, 0.7397], ["O", "4c", 0.097, 0.25, 0.5888], ["O", "8d", 0.0906, 0.0351, 0.8155]], "relaxed_in": "r²SCAN", "starting_structure": "a calculated one from the Materials Project"}, "ground_state": {"method": "r²SCAN", "program": "our DFT code", "energy_above_hull_meV_per_atom": 0, "magnetic_order": "none"}, "notes_on_the_results": {"notes": ["VASP then ran DD-RSH-CAM on two of the defect's structures and on the perfect cell, with the atoms held. Those are the states that were stable in r²SCAN or might become so, and the hybrid hasn't tested any other charge. The valence-band top is the perfect cell's highest level, moved by r²SCAN's step from its k-point to the true top, and the gap of 5.9 eV is DD-RSH-CAM's by our DFT code. These values leave out spin–orbit coupling, which narrows the ground state's gap by 0.27 eV. DD-RSH-CAM's share of exact exchange falls from 100% at short range to 26% at long range, which is the inverse of the crystal's electronic permittivity, and is half way between at 0.4 Å.", "The study in r²SCAN has these doubts. A hole traps itself beside it by 0.91 eV, and in the perfect crystal by 0.83 eV, so the defect hardly binds it, and the energy and levels at a charge of +1 aren't counted. The hybrid ran only on its structures, so a level beside a charge of +1 isn't settled here either.", "As the Fermi level rises through the gap, the defect's charge seems to go from +1 to 0. (+1/0) isn't settled, and came out 0.77 eV above the valence-band top and 5.14 eV below the conduction-band bottom. No negative state was found to be stable in the gap.", "Counting from the valence-band top, the study from r²SCAN's energies, in HSE06's gap of 4.6 eV, has (+1/0) at 0.90 eV. That puts (+1/0) 3.72 eV below HSE06's conduction-band bottom. That study's energy at a charge of +1 isn't plain r²SCAN's, whose self-interaction tends to spread a carrier. The trapped hole's energy is taken from its orbital, as calculated in the same structure without that carrier. Not all of that study's levels are settled.", "At a charge of 0, it has 9 O at 2.57 to 2.76 Å and 3 C at 3.05 to 3.08 Å, where Pb had 9 O at 2.59 to 2.77 Å and 3 C at 3.09 Å. At a charge of +1, with one unpaired electron and 63% of the atoms' spin on one O, it has 9 O at 2.56 to 2.75 Å and 3 C at 3.07 Å, where Pb had 9 O at 2.59 to 2.77 Å and 3 C at 3.09 Å.", "At a charge of +1, DD-RSH-CAM leaves a force of 3.7 eV/Å, net of any in the perfect cell, on an atom, so that state might gain up to some tenths of an eV by relaxing. With self-interaction taken out, the study in r²SCAN traps a hole 0.90 eV from the valence-band top, at a charge of +1. Methods can differ by half an eV or more on such a carrier, even on one structure.", "The remaining notes are on the crystal's structure and ground state.", "The crystal's relaxation began in space group P2_1/c with 20 atoms in the primitive cell, and ended within 0.03 Å of the higher symmetry of space group Pnma."], "on_the_method": {"known_error": "This sort of defect wasn't checked systematically, but donors' levels deeper than 0.1 eV were 0.4 eV from measured ones on average, and anion vacancies' 0.2 eV."}}, "run_times": {"this_property": ["Our DFT code, r²SCAN DFPT permittivity and Born charges with their ground state (20 atoms, 36 k-points, further k-points of its own for the field's response): 16 s on 16 vCPUs (Intel Xeon).", "Our DFT code, RPA@r²SCAN dielectric matrix at one q-point with its ground state (20 atoms, 2 k-points, 1,125 empty bands, 150 eV screening cutoff): 30 s on 16 vCPUs (Intel Xeon).", "Our DFT code, DD-RSH-CAM single point (20 atoms, 24 k-points): 42 s on 16 vCPUs (Intel Xeon).", "Our DFT code, DD-RSH-CAM's screened stand-in single point with band energies (20 atoms, 24 k-points, bands at 1 k-point): 69 s on 16 vCPUs (Intel Xeon).", "Our DFT code, r²SCAN single point, 2 runs (20 atoms): 13 s (36 k-points) and 24 s (144 k-points) on 4 vCPUs (AMD EPYC).", "Our DFT code, HSE06 single point with band energies (20 atoms, 24 k-points, bands at 1 k-point): 44 s on 16 vCPUs (AMD EPYC).", "Our DFT code, r²SCAN single point with band energies (20 atoms, 90 k-points, bands at 4 k-points): 19 s on 4 vCPUs (AMD EPYC).", "Our DFT code, r²SCAN DFPT Γ-point phonons, permittivity and Born charges with their ground state (20 atoms, 36 k-points, further k-points of its own for the field's response): 36 s on 16 vCPUs (AMD EPYC).", "pydefect, finite-size charge corrections, 19 runs: 1 to 4 s each on 4 vCPUs (AMD EPYC), summing to 45 s.", "Its runs, timed or not, include those on the perfect crystal, and the semilocal search for the defect's structures."]}}